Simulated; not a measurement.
{"formula": "NaCuPO4", "space_group": "P2_12_12_1", "property": "phonon spectrum", "method": {"name": "harmonic phonons by finite displacements in r²SCAN", "program": "The DFT code for the forces and phonopy 4.13 for the interpolation, with our own scripts for the force constants and sums", "known_error": "In our tests of r²SCAN on magnetic insulators, mostly with a U, the highest optical frequency at Γ, without any longitudinal shift, was typically 1% from the measured one and at worst 35% (17 crystals), and the entropy, which lacks the spins' part, up to 22% too low (4)."}, "notes": ["The force constants are from frozen waves at 8 distinct wavevectors, on a superlattice that is at least 9 Å across.", "The LO–TO splitting is from Born charges and ε∞ found by perturbation theory with PBEsol+U, on the crystal as relaxed in PBEsol+U, with a U of 7 eV on Cu, so the longitudinal modes and the highest frequency are less sure than the rest.", "The optical frequencies at Γ are without the shift of the longitudinal modes.", "On a superlattice under 10 Å across the displacements may be off by 5% or more, since it has few of the long waves on which they rest.", "The sums over the modes are given whether or not the crystal survives to each temperature, and leave out anharmonicity, thermal expansion and the spins' part.", "An instability between the calculated wavevectors could be missed, as could a weak one to a uniform strain.", "The Debye temperature is that of a Debye spectrum with the same mean frequency, and can lie far from the usual one, which rests on the sound waves.", "The dispersion's lines are in the reciprocal axes of the conventional cell, and run from Γ up to the wave that doubles the primitive cell. A point with * is interpolated, which is least sure for the lowest branches, and can make a real mode imaginary. At ζ = 0 the longitudinal modes have their shift for that direction. On a superlattice under 10 Å across, a low mode with * can be off by half or more, as one was in our test of HfVGe.", "Wavevectors q are in the reciprocal axes of the conventional cell.", "The remaining notes are on the crystal's structure and ground state.", "A real form can lie above another if it is made at high pressure or temperature. DFT can also misrank two forms, as r²SCAN puts rutile above anatase, and hcp Co above bcc.", "r²SCAN can choose the wrong magnetic order, or give one to a crystal that really has none."], "caution": "The crystal's structure or ground state is in some doubt; see the notes after the results.", "values": {"has_imaginary_modes": false, "highest_frequency_cm-1": 1135, "optical_frequencies_at_gamma_cm-1": [60, 80, 89, 98, 104, 112, 123, 128, 130, 130, 135, 140, 147, 149, 151, 158, 165, 165, 167, 182, 189, 193, 198, 211, 212, 216, 217, 230, 233, 235, 246, 249, 265, 274, 289, 289, 294, 299, 302, 309, 312, 326, 331, 345, 350, 427, 435, 444, 446, 453, 469, 475, 492, 528, 531, 536, 546, 577, 579, 579, 582, 614, 621, 622, 622, 937, 938, 938, 938, 964, 967, 976, 976, 1007, 1026, 1031, 1032, 1043, 1052, 1069, 1118], "highest_longitudinal_frequency_at_gamma_cm-1": 1135, "frequencies_at_zone_boundary_cm-1": {"q = (0, 0, 1/2)": [46, 46, 54, 54, 86, 86, 116, 116, 122, 122, 130, 130, 142, 142, 149, 149, 153, 153, 159, 159, 162, 162, 177, 177, 189, 189, 207, 207, 215, 215, 231, 231, 236, 236, 254, 254, 274, 274, 295, 295, 302, 302, 319, 319, 337, 337, 363, 363, 428, 428, 443, 443, 463, 463, 486, 486, 533, 533, 544, 544, 579, 579, 583, 583, 616, 616, 623, 623, 938, 938, 939, 939, 967, 967, 977, 977, 1021, 1021, 1037, 1037, 1059, 1059, 1119, 1119], "q = (0, 1/2, 0)": [58, 58, 71, 71, 76, 76, 93, 93, 110, 110, 120, 120, 134, 134, 143, 143, 148, 148, 159, 159, 170, 170, 186, 186, 201, 201, 206, 206, 217, 217, 230, 230, 250, 250, 259, 259, 278, 278, 294, 294, 301, 301, 315, 315, 334, 334, 347, 347, 432, 432, 450, 450, 465, 465, 483, 483, 531, 531, 541, 541, 575, 575, 587, 587, 618, 618, 623, 623, 937, 937, 941, 941, 961, 961, 999, 999, 1032, 1032, 1033, 1033, 1048, 1048, 1092, 1092], "q = (0, 1/2, 1/2)": [61, 61, 80, 80, 86, 86, 104, 104, 116, 116, 123, 123, 141, 141, 152, 152, 156, 156, 161, 161, 169, 169, 174, 174, 189, 189, 189, 189, 214, 214, 230, 230, 246, 246, 247, 247, 278, 278, 296, 296, 309, 309, 315, 315, 345, 345, 350, 350, 429, 429, 449, 449, 468, 468, 482, 482, 531, 531, 538, 538, 578, 578, 585, 585, 619, 619, 621, 621, 937, 937, 940, 940, 962, 962, 984, 984, 1031, 1031, 1033, 1033, 1077, 1077, 1083, 1083], "q = (1/2, 1/2, 0)": [76, 76, 96, 96, 101, 101, 118, 118, 122, 122, 131, 131, 134, 134, 148, 148, 153, 153, 161, 161, 166, 166, 175, 175, 185, 185, 210, 210, 213, 213, 222, 222, 235, 235, 249, 249, 259, 259, 279, 279, 287, 287, 312, 312, 342, 342, 356, 356, 446, 446, 448, 448, 487, 487, 488, 488, 536, 536, 541, 541, 568, 568, 579, 579, 617, 617, 626, 626, 936, 936, 941, 941, 969, 969, 970, 970, 1011, 1011, 1053, 1053, 1084, 1084, 1107, 1107], "q = (1/2, 0, 1/2)": [82, 82, 85, 85, 110, 110, 117, 117, 130, 130, 135, 135, 137, 137, 144, 144, 154, 154, 159, 159, 165, 165, 180, 180, 184, 184, 199, 199, 224, 224, 226, 226, 242, 242, 248, 248, 255, 255, 268, 268, 298, 298, 304, 304, 345, 345, 349, 349, 444, 444, 446, 446, 477, 477, 497, 497, 540, 540, 540, 540, 570, 570, 577, 577, 621, 621, 625, 625, 937, 937, 939, 939, 967, 967, 972, 972, 1027, 1027, 1030, 1030, 1090, 1090, 1106, 1106], "q = (1/2, 0, 0)": [82, 82, 97, 97, 107, 107, 115, 115, 127, 127, 130, 130, 140, 140, 143, 143, 149, 149, 159, 159, 165, 165, 175, 175, 189, 189, 204, 204, 214, 214, 223, 223, 240, 240, 246, 246, 252, 252, 284, 284, 288, 288, 314, 314, 342, 342, 354, 354, 442, 442, 450, 450, 474, 474, 499, 499, 534, 534, 544, 544, 567, 567, 579, 579, 616, 616, 630, 630, 936, 936, 940, 940, 967, 967, 973, 973, 1010, 1010, 1053, 1053, 1082, 1082, 1108, 1108], "q = (1/2, 1/2, 1/2)": [86, 86, 86, 86, 107, 107, 107, 107, 122, 122, 122, 122, 142, 142, 142, 142, 162, 162, 162, 162, 180, 180, 180, 180, 191, 191, 191, 191, 220, 220, 220, 220, 246, 246, 246, 246, 264, 264, 264, 264, 298, 298, 298, 298, 348, 348, 348, 348, 446, 446, 446, 446, 488, 488, 488, 488, 539, 539, 539, 539, 574, 574, 574, 574, 621, 621, 621, 621, 938, 938, 938, 938, 970, 970, 970, 970, 1029, 1029, 1029, 1029, 1099, 1099, 1099, 1099]}, "dispersion_cm-1": {"(ζ, 0, 0)": {"ζ = 0": [0, 0, 0, 60, 80, 89, 98, 103, 112, 123, 128, 130, 130, 135, 146, 147, 149, 158, 159, 165, 165, 170, 185, 189, 193, 202, 211, 212, 216, 217, 230, 233, 235, 247, 249, 274, 285, 289, 289, 294, 299, 302, 312, 323, 326, 344, 345, 350, 427, 437, 444, 446, 453, 469, 477, 492, 528, 531, 536, 546, 577, 579, 580, 582, 621, 621, 623, 642, 937, 938, 938, 939, 964, 967, 976, 976, 1007, 1026, 1031, 1043, 1052, 1069, 1103, 1135], "ζ = 1/4*": [52, 58, 78, 87, 93, 102, 108, 112, 118, 119, 122, 130, 131, 141, 143, 147, 149, 154, 159, 164, 168, 173, 174, 188, 191, 195, 205, 211, 212, 226, 227, 230, 234, 244, 249, 252, 256, 268, 283, 290, 293, 297, 312, 323, 339, 345, 345, 355, 434, 443, 443, 450, 463, 472, 487, 497, 531, 534, 536, 546, 569, 575, 579, 581, 617, 621, 623, 640, 937, 937, 939, 940, 964, 967, 974, 975, 1009, 1014, 1050, 1051, 1061, 1081, 1095, 1126], "ζ = 1/2": [82, 82, 97, 97, 107, 107, 115, 115, 127, 127, 130, 130, 140, 140, 143, 143, 149, 149, 159, 159, 165, 165, 175, 175, 189, 189, 204, 204, 214, 214, 223, 223, 240, 240, 246, 246, 252, 252, 284, 284, 288, 288, 314, 314, 342, 342, 354, 354, 442, 442, 450, 450, 474, 474, 499, 499, 534, 534, 544, 544, 567, 567, 579, 579, 616, 616, 630, 630, 936, 936, 940, 940, 967, 967, 973, 973, 1010, 1010, 1053, 1053, 1082, 1082, 1108, 1108]}, "(0, ζ, 0)": {"ζ = 0": [0, 0, 0, 60, 80, 89, 98, 104, 112, 124, 127, 130, 130, 137, 140, 147, 149, 151, 165, 165, 167, 170, 182, 192, 193, 198, 211, 212, 216, 218, 230, 235, 247, 249, 257, 265, 276, 289, 289, 294, 299, 302, 309, 313, 326, 331, 350, 351, 427, 435, 444, 446, 453, 475, 476, 492, 531, 536, 537, 546, 579, 579, 582, 585, 614, 621, 622, 623, 937, 938, 938, 943, 967, 976, 976, 1007, 1026, 1029, 1032, 1039, 1043, 1052, 1069, 1118], "ζ = 1/4*": [34, 38, 42, 68, 81, 88, 95, 98, 107, 120, 123, 128, 132, 135, 137, 144, 146, 160, 161, 164, 168, 173, 177, 191, 191, 203, 203, 213, 216, 223, 228, 233, 248, 249, 257, 263, 273, 286, 290, 296, 301, 301, 312, 314, 328, 332, 349, 350, 429, 435, 447, 448, 457, 472, 478, 489, 530, 534, 538, 544, 575, 579, 585, 587, 615, 620, 622, 623, 937, 937, 939, 943, 964, 964, 989, 1005, 1028, 1031, 1033, 1036, 1045, 1050, 1076, 1110], "ζ = 1/2": [58, 58, 71, 71, 76, 76, 93, 93, 110, 110, 120, 120, 134, 134, 143, 143, 148, 148, 159, 159, 170, 170, 186, 186, 201, 201, 206, 206, 217, 217, 230, 230, 250, 250, 259, 259, 278, 278, 294, 294, 301, 301, 315, 315, 334, 334, 347, 347, 432, 432, 450, 450, 465, 465, 483, 483, 531, 531, 541, 541, 575, 575, 587, 587, 618, 618, 623, 623, 937, 937, 941, 941, 961, 961, 999, 999, 1032, 1032, 1033, 1033, 1048, 1048, 1092, 1092]}, "(0, 0, ζ)": {"ζ = 0": [0, 0, 0, 60, 80, 89, 99, 103, 112, 123, 127, 130, 132, 135, 140, 147, 150, 151, 158, 165, 167, 176, 182, 189, 193, 198, 211, 212, 217, 217, 230, 233, 235, 247, 251, 265, 274, 289, 294, 299, 300, 309, 312, 312, 326, 331, 345, 372, 427, 435, 444, 450, 453, 469, 475, 494, 528, 536, 542, 546, 577, 579, 582, 584, 614, 621, 621, 623, 938, 938, 938, 940, 964, 967, 976, 988, 1007, 1031, 1032, 1043, 1044, 1069, 1118, 1119], "ζ = 1/4*": [26, 29, 49, 61, 73, 101, 106, 111, 119, 119, 126, 128, 133, 134, 145, 147, 149, 152, 159, 164, 166, 175, 177, 188, 190, 195, 210, 212, 214, 217, 229, 232, 233, 244, 253, 259, 269, 286, 294, 295, 302, 305, 317, 317, 330, 335, 352, 370, 427, 432, 443, 446, 458, 466, 479, 492, 529, 536, 542, 545, 578, 581, 581, 584, 614, 619, 622, 623, 938, 938, 939, 939, 965, 967, 976, 983, 1013, 1027, 1035, 1039, 1050, 1066, 1119, 1119], "ζ = 1/2": [46, 46, 54, 54, 86, 86, 116, 116, 122, 122, 130, 130, 142, 142, 149, 149, 153, 153, 159, 159, 162, 162, 177, 177, 189, 189, 207, 207, 215, 215, 231, 231, 236, 236, 254, 254, 274, 274, 295, 295, 302, 302, 319, 319, 337, 337, 363, 363, 428, 428, 443, 443, 463, 463, 486, 486, 533, 533, 544, 544, 579, 579, 583, 583, 616, 616, 623, 623, 938, 938, 939, 939, 967, 967, 977, 977, 1021, 1021, 1037, 1037, 1059, 1059, 1119, 1119]}}, "density_of_states": {"bin_width_cm-1": 100, "percent_of_modes": [6, 25, 18, 8, 10, 10, 5, 0, 0, 10, 8, 2]}, "mean_frequency_cm-1": 431, "mean_frequency_by_element_cm-1": {"Na": 174, "Cu": 202, "P": 629, "O": 503}, "debye_temperature_of_the_mean_frequency_K": 827, "widest_gap_cm-1": 294, "branch_groups": [{"branches": 48, "range_cm-1": [0, 372], "kinetic_energy_percent": {"O": 43, "Na": 25, "Cu": 23}}, {"branches": 8, "range_cm-1": [427, 500], "kinetic_energy_percent": {"O": 90}}, {"branches": 4, "range_cm-1": [528, 546], "kinetic_energy_percent": {"O": 77, "P": 21}}, {"branches": 4, "range_cm-1": [566, 587], "kinetic_energy_percent": {"O": 75, "P": 23}}, {"branches": 4, "range_cm-1": [614, 642], "kinetic_energy_percent": {"O": 77, "P": 20}}, {"branches": 4, "range_cm-1": [936, 943], "kinetic_energy_percent": {"O": 94}}, {"branches": 12, "range_cm-1": [961, 1135], "kinetic_energy_percent": {"O": 60, "P": 39}}], "zero_point_energy_meV_per_atom": 80.2, "vibrational_free_energy_meV_per_atom": {"50 K": 80, "100 K": 78, "200 K": 69, "298 K": 53, "600 K": -30, "1000 K": -193}, "vibrational_entropy_J_per_K_mol_atoms": {"50 K": 1.3, "100 K": 5.0, "200 K": 12.7, "298 K": 19.0, "600 K": 33.0, "1000 K": 44.8}, "isochoric_heat_capacity_J_per_K_mol_atoms": {"50 K": 3.0, "100 K": 8.1, "200 K": 14.1, "298 K": 17.5, "600 K": 22.1, "1000 K": 23.8}, "isochoric_specific_heat_at_298_K_J_per_g_K": 0.676, "mean_on_site_force_constant_N_per_m": {"Na": 45, "Cu": 209, "P": 970, "O": 329}, "rms_displacement_along_one_axis_at_298_K_Å": {"Na": 0.124, "Cu": 0.089, "P": 0.078, "O": 0.101}, "rms_displacement_along_one_axis_at_0_K_Å": {"Na": 0.069, "Cu": 0.043, "P": 0.041, "O": 0.059}, "rms_displacement_by_axis_at_298_K_Å": {"Na": {"a": 0.125, "b": 0.122, "c": 0.125}, "Cu": {"a": 0.089, "b": 0.098, "c": 0.079}, "P": {"a": 0.071, "b": 0.089, "c": 0.073}, "O": {"a": 0.091, "b": 0.112, "c": 0.099}}}, "structure": {"cell": {"a": 4.777, "b": 7.174, "c": 9.702}, "sites": [["Na", "4a", 0.0177, 0.2302, 0.1869], ["Cu", "4a", -0.0048, 0.0646, 0.5451], ["P", "4a", 0.0694, 0.9762, 0.8675], ["O", "4a", 0.1684, 0.037, 0.7234], ["O", "4a", 0.202, 0.7809, 0.8949], ["O", "4a", 0.2131, 0.1077, 0.9728], ["O", "4a", 0.2496, 0.5215, 0.1212]], "relaxed_in": "r²SCAN", "starting_structure": "a calculated one from the Materials Project"}, "ground_state": {"method": "r²SCAN", "program": "dft", "energy_above_hull_meV_per_atom": 6, "magnetic_order": "antiferromagnetic"}, "notes_on_the_results": {"notes": ["The zone's boundary is listed only where a wave doubles the cell. The softest mode there has 36% of its kinetic energy on O, 36% on Cu, 16% on P and 12% on Na.", "The forces are those of its calculated antiferromagnetic order at 0 K.", "The remaining notes are on the crystal's structure and ground state.", "The crystal lies 6 meV per atom above another structure of this formula, a measured one (COD 2001497) in space group P2_1/c.", "Without a U, the gap in r²SCAN of a compound with moments on an open d shell can be several times too narrow."]}, "run_times": {"this_property": ["r²SCAN single point, 190 runs (spin-polarised): from 25 s (28 atoms, 96 k-points) to 4.6 min (56 atoms, 48 k-points) on 16 vCPUs, summing to 5.1 h.", "PBEsol+U single point, 2 runs (28 atoms, 36 k-points, spin-polarised): 32 to 38 s each on 4 vCPUs (Intel Xeon).", "PBEsol+U single point (28 atoms, 108 k-points, spin-polarised): 37 s on 16 vCPUs (Intel Xeon).", "PBEsol+U search for the lowest filling of the orbitals (28 atoms, 12 k-points, spin-polarised, light settings): 45 s on 4 vCPUs (Intel Xeon).", "PBEsol+U relaxation (28 atoms, 36 k-points, spin-polarised, 7 steps): 45 s on 16 vCPUs (Intel Xeon).", "PBEsol+U single point with band energies, 2 runs (28 atoms, 108 k-points, spin-polarised): 24 s (bands at 19 k-points) and 77 s (bands at 75 k-points) on 16 vCPUs.", "PBEsol+U DFPT permittivity and Born charges with their ground state (28 atoms, 54 k-points, further k-points of its own for the field's response, spin-polarised): 1.9 min on 16 vCPUs (AMD EPYC).", "phonopy, phonon spectrum and thermal properties from given force constants (28 atoms): 5 s on 4 vCPUs (AMD EPYC).", "phonopy, phonon density of states from given force constants (28 atoms): 2 s on 4 vCPUs (AMD EPYC).", "phonopy, phonon dispersion from given force constants (28 atoms): 2 s on 4 vCPUs (AMD EPYC).", "Together these used 82 vCPU-hours."]}}